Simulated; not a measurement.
{"formula": "CaIrIn2Ga2", "space_group": "Pmma", "property": "optical response and colour of a metal", "method": {"name": "r²SCAN", "program": "dft", "known_error": "In our tests on 21 metals, its reflectance near 633 nm missed the measured one by 4 percentage points in the median, but by 19 to 28 in copper, TiN and AuAl₂, and in an earlier test by 38 in VN."}, "notes": ["The spectrum is that of independent particles, without local fields or spin–orbit coupling. The free electrons' damping isn't calculated, but taken as 0.1 eV. The transitions between bands are smeared by 0.1 eV, and their lifetimes, which would smooth peaks and dips, are left out.", "A reflectance is a flat surface's at normal incidence, and the colour is that of its mirror reflection in daylight. They and ε are means over polarisations. The film is free-standing and has that mean ε, and the sunlight is AM1.5G. The sphere is far smaller than the wavelength, and a value for a range is a mean over photon energy.", "The lowest plasmon is taken as the first energy at which ε₁ rises through zero with an ε₂ under 2, or under 5 if that zero is sharp. The strongest peak of energy loss can lie far higher. Over 8 eV ε₁ often grazes zero, so the plasmon can be many eV wide, and another zero could have counted. Its energy hasn't been tested against measurement."], "values": {"unscreened_plasma_energy_of_free_electrons_eV": 3.6, "least_unscreened_plasma_energy_over_polarisations_eV": 3.12, "polarisation_of_plasmon_and_onset": "along b", "lowest_plasmon_eV": 13.51, "interband_onset_eV": null, "reflectance_percent": {"450 nm": 59, "550 nm": 59, "633 nm": 55, "650 nm": 54}, "permittivity_at_633_nm": {"ε1": 13, "ε2": 29}, "interband_ε2": {"0.5 eV": 24, "0.75 eV": 16, "1 eV": 16, "1.25 eV": 17, "1.5 eV": 18, "2 eV": 30, "3 eV": 17, "5 eV": 7.8}, "colour_CIELAB": {"L*": 81, "a*": -2, "b*": -1, "C*": 2}, "sunlight_absorbed_by_an_opaque_piece_percent": 46, "daylight_through_a_10_nm_film_percent": 14, "width_of_hyperbolic_range_eV": 0.0, "absorption_of_a_small_sphere_in_water_um2_per_um3": {"400 to 700 nm": 10, "700 to 1350 nm": 3.9}, "mean_interband_ε2_from_800_to_2500_nm": 18}, "structure": {"cell": {"a": 8.328, "b": 4.146, "c": 7.167}, "sites": [["Ca", "2e", 0.25, 0, 0.3876], ["Ir", "2e", 0.25, 0, 0.8351], ["In", "4j", 0.0568, 0.5, 0.6963], ["Ga", "2a", 0, 0, 0], ["Ga", "2f", 0.25, 0.5, 0.0653]], "relaxed_in": "r²SCAN", "starting_structure": "a calculated one from the Open Quantum Materials Database"}, "ground_state": {"method": "r²SCAN", "program": "dft", "energy_above_hull_meV_per_atom": 3, "magnetic_order": "none"}, "notes_on_the_results": {"notes": ["The free electrons' plasma energy is 3.60 eV (3.1 along a, 4.3 along b and 3.2 along c). The plasmon is given for light polarised along b, where the crystal conducts best. That polarisation's ε₁ first rises through zero at 0.84 eV, but with an ε₂ of 11 that is too damped to count as a plasmon. The lowest zero that is sharp, or has little loss, is the plasmon at 13.51 eV.", "Up to 8 eV, the mean ε₂ of the transitions between bands has local peaks of 24 at 0.5 eV and 32 at 2.2 eV. For light polarised along b, the ε₂ of the transitions between bands is already over 1 at 0.3 eV, the lowest energy that is looked at, so no onset is given. A clear window, in which it stays under 1 just above the plasmon, is looked for only where the plasmon lies under 5 eV.", "At 633 nm, by axis, ε is 11 + 36i along a, 16 + 20i along b and 12 + 32i along c. Depending on the polarisation, it reflects 59% along a, 49% along b and 57% along c, a contrast of 10 points.", "The absorption of a small sphere of it in water has no strong, clear peak between 0.5 and 5 eV, but rises to 67 μm² per μm³ by 5 eV. The sphere's plasmon needs ε₁ near −3.5 and a small ε₂.", "From 2.23 eV to 2.67 eV, ε₁ is negative for one polarisation and positive for another, and that is the widest of several such stretches. But to count as hyperbolic it has to be larger in size than ε₂ in both, and no such range is 0.05 eV wide. Within that stretch it comes nearest at 2.38 eV, where ε is −5.4 + 31i along a, 4.7 + 26i along b and −2.1 + 28i along c."]}, "run_times": {"this_property": ["r²SCAN single point with independent-particle optics (12 atoms, 270 k-points, 135-point k-mesh for the optics, 171 bands, k·p interpolation between the k-points): 2.9 min on 4 vCPUs (AMD EPYC)."]}}